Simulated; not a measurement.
{"what": "The least recoil energy that knocks Cl off a surface, as in sputtering and in the ion step of plasma atomic layer etching", "surface": "a rearranged form of amorphous SiO₂ with free OH, then modified (added HCl: 8 in the cell, or 5.5 per nm²)", "kick": "It's given to the Cl atom, along the outward normal.", "series": "Other records change the material, its ending, the modifier, its coverage, the kicked atoms or the angle.", "method": "Born–Oppenheimer molecular dynamics in plane-wave PAW DFT, with r²SCAN in VASP, a cutoff of 400 eV and no dipole correction. It has Γ alone, Gaussian smearing of 0.08 eV, whose free energy it follows, and the PAW files Cl, H, O and Si.", "search": "The kicked atoms are given one common velocity, and the rest start still, at 0 K. Velocity Verlet moves them on VASP's forces, with no thermostat and a time step that keeps each move under about 0.1 Å. As bonds stretch, the electrons are solved again from spin-polarised starts, and a lower state is taken. A trial near the threshold then goes back to about where that state became the lower. The energy that it still gains is added to the outward motion of the kicked atoms and their ligands. A trial ends once the leading atom has turned back, or has come clear, with whatever it carries, by 2.5 Å more than the covalent radii's sum and at least 4 Å, or by 0.8 Å less once it's over the whole slab and pulled by under 0.2 eV/Å. One that does neither in 1.6 ps or 700 steps, or that nears the slab's next image, counts as not leaving. One that is clear counts as leaving if it has energy to spare. That is its kinetic energy along the normal, less the binding that remains and the numerical drift of the total energy, of which a hot molecule, or one with atoms that weren't kicked, is charged only its rise's share. The binding comes from the slab and the fragment calculated apart, each neutral and as it stands. Kicks are tried until one that takes it off and one that doesn't lie within 6%. That assumes that a stronger kick never does less, which can fail where the atom runs into others or can take them with it. Where that seemed likely, a weaker kick was tried too.", "limits": "This is one site and one direction, and counts only the first flight. What leaves is taken to be neutral, and the electrons stay in their lowest state that was found. Their total spin is free to change, which a real flight may be too quick for, and would then cost more. There are no vibrations, which would spread the threshold, and no spin–orbit coupling, which would lower it for a heavy open-shell atom. It isn't the ion energy at which sputtering begins, since an ion passes on only part of its energy, and that has to be turned outwards.", "check_against_measurements": "Three thresholds in r²SCAN were checked against electron-beam damage. A threshold's largest part is the energy to free an atom, which was checked by 24 elements' cohesive energies, without zero-point or spin–orbit terms. In r²SCAN those are a mean of 0.36 eV (6%) off, and the differences between elements 0.51 eV (25%), of which 94% have the right sign. The three thresholds meet the marks that were set beforehand, and those differences miss theirs, of 20%. Neither check has a surface of this sort, so it's unchecked.", "slab": "Cl₈H₁₆O₅₈Si₂₉, over 145 Å². The slab was cut from a glass that the learned potential PET-MAD-S 1.6 quenched from the melt, and that r²SCAN+rVV10 relaxed to zero stress. Its lower part is held, and the cut bonds there are capped with H or OH. That potential chose which silanols to condense, and annealed the top, and r²SCAN+rVV10 then chose among several forms. This is one patch of 1.5 nm² of one glass, whose sites differ from each other and from other patches'. It has strained small rings, and hollows about 5 Å deep. Its two silanols are a vicinal pair, with no hydrogen bond. One top Si is strongly flattened, and may be unusually reactive. All that, and any count in its name, describes the surface as it was first made. A further search with nothing added, on learned potentials and then in DFT, found a rearranged form, which is the start here. Its energy against the first, in eV a cell, is -2.41 in r²SCAN+rVV10, -2.19 in RPBE and -2.13 in rev-vdW-DF2. Back bonds broken: 4 Si–O. New ones: 4 Si–O. Pairs of tetrahedra that share an edge, which may be unusually reactive: 1, against 0 at first. A real surface needn't have this form. The modified layer is the lowest, in r²SCAN+rVV10 in our DFT code, of those that learned potentials proposed after 12,808 trial structures. A plasma leaves a layer that is less ordered, and often thicker. Its lattice is r²SCAN+rVV10's, from our DFT code. Its free atoms were relaxed in r²SCAN in VASP, to a largest force of 0.04 eV/Å.", "threshold_in_r²SCAN": {"eV": 1.6, "between_eV": [1.568, 1.632], "found": "where the spare energy vanishes, by interpolation", "the_Cl_leaves_just_above_it_as": "ClH(ClH)(OH₂)"}, "the_kicked_atoms": {"about": "In r²SCAN, before the kick. Bonds are judged by distance, up to 1.25 times the covalent radii's sum, but none is counted between a compound's cations, and only one for an H on a non-metal. Bader's charges scatter by about 0.1 e between like atoms.", "kicked_mass_Da": 35.5, "depth_of_the_Cl_under_the_highest_atom_Å": 2.05, "bonds_to_the_rest_Å": "none", "nearest_contact": "Cl–H, at 1.81 Å. With no bond by that rule, it may still be held by its charge or by hydrogen bonds.", "in_the_way": "Going straight, a kicked Cl would pass 1.56 Å from H 102. They're 1.81 Å apart at rest, and their covalent radii sum to 1.33. That atom is carried off too.", "Bader_charges_e": {"the_kicked_Cl": -0.7}, "the_slab's_gap_on_these_k_points_eV": 5.81}, "frozen_removal_energy": {"about": "The energy to take the kicked atoms far away with every atom frozen, theirs and the slab's, as single points on the r²SCAN structure. The slab and the free atoms are each neutral, and each the lowest that a few starting spins led to. The other methods start from r²SCAN's electronic states, and only rVV10 has long-range dispersion. Nothing relaxes, so it's more than a desorption energy.", "eV": {"r²SCAN": 5.68, "r²SCAN+rVV10": 5.78, "PBEsol": 5.82, "RPBE": 5.21, "HSE06": 5.63}, "the_methods": "agree that it costs energy", "spread_eV": 0.62, "spread_%_of_r²SCAN's": 10.8, "moments_in_r²SCAN_μB": {"free Cl": 1, "the slab that is left": 1.0}}, "trials_in_r²SCAN": [{"kick_eV": 1.335, "outcome": "ClH(ClH)(OH₂) comes clear, but would fall back", "after_fs": 543, "steps_calculated": 373, "highest_rise_Å": 6.27, "binding_that_remains_eV": 0.15, "spare_eV": -0.18, "drift_of_the_total_energy_%_of_the_kick": 22.5}, {"kick_eV": 1.568, "outcome": "ClH(ClH)(OH₂) comes clear, but would fall back", "after_fs": 375, "steps_calculated": 255, "highest_rise_Å": 6.1, "binding_that_remains_eV": 0.19, "spare_eV": -0.03, "drift_of_the_total_energy_%_of_the_kick": 10.8}, {"kick_eV": 1.632, "outcome": "ClH(ClH)(OH₂) leaves", "after_fs": 360, "steps_calculated": 246, "highest_rise_Å": 6.07, "binding_that_remains_eV": 0.17, "spare_eV": 0.03, "drift_of_the_total_energy_%_of_the_kick": 11.1}, {"kick_eV": 1.699, "outcome": "ClH(ClH)(OH₂) leaves", "after_fs": 356, "steps_calculated": 246, "highest_rise_Å": 6.15, "binding_that_remains_eV": 0.15, "spare_eV": 0.07, "drift_of_the_total_energy_%_of_the_kick": 11.8}, {"kick_eV": 1.841, "outcome": "ClH(ClH)(OH₂) leaves", "after_fs": 312, "steps_calculated": 219, "highest_rise_Å": 5.83, "binding_that_remains_eV": 0.15, "spare_eV": 0.15, "drift_of_the_total_energy_%_of_the_kick": 11.4}, {"kick_eV": 2.539, "outcome": "HCl leaves", "after_fs": 324, "steps_calculated": 263, "highest_rise_Å": 7.49, "binding_that_remains_eV": 0.04, "spare_eV": 0.4, "drift_of_the_total_energy_%_of_the_kick": 17.0}, {"kick_eV": 3.145, "outcome": "HCl leaves", "after_fs": 232, "steps_calculated": 176, "highest_rise_Å": 6.44, "binding_that_remains_eV": 0.06, "spare_eV": 0.8, "drift_of_the_total_energy_%_of_the_kick": 7.9}, {"kick_eV": 3.5, "outcome": "HCl leaves", "after_fs": 233, "steps_calculated": 185, "highest_rise_Å": 6.65, "binding_that_remains_eV": 0.06, "spare_eV": 0.77, "drift_of_the_total_energy_%_of_the_kick": 8.8}, {"kick_eV": 8.246, "outcome": "Cl comes clear, but would fall back", "after_fs": 146, "steps_calculated": 125, "highest_rise_Å": 7.58, "kinetic_energy_along_the_normal_eV": 2.54, "binding_that_remains_eV": 2.58, "spare_eV": -0.19, "drift_of_the_total_energy_%_of_the_kick": 1.8}, {"kick_eV": 8.7, "outcome": "HCl leaves", "after_fs": 87, "steps_calculated": 81, "highest_rise_Å": 5.35, "kinetic_energy_along_the_normal_eV": 5.67, "binding_that_remains_eV": 0.23, "spare_eV": 5.31, "drift_of_the_total_energy_%_of_the_kick": 2.0}], "the_slowest_flight_that_left": {"about": "In r²SCAN, after the kick of 1.632 eV. The rise, the kinetic energy and the pull are along the normal, for the centre of mass of the kicked atoms with any ligands that hung on them, less any that have broken away. Their moment is that within the PAW spheres, which hold only part of it.", "columns": ["fs", "rise_Å", "kinetic_energy_eV", "the_cell's_potential_energy_eV", "pull_back_eV_per_Å", "moment_μB"], "rows": [[17.8, 0.52, 1.4, 0.15, 0.68, 0.0], [37.3, 1.03, 1.14, 0.17, 0.0], [56.8, 1.5, 1.07, 0.3, 0.17, 0.0], [79.3, 2.03, 0.91, 0.54, 0.43, 0.0], [103.3, 2.52, 0.64, 0.55, 0.0], [130.3, 3.01, 0.64, 0.8, -0.14, 0.0], [157.3, 3.52, 0.56, 0.75, 0.19, 0.0], [186.57, 4.01, 0.4, 0.8, 0.38, 0.0], [221.7, 4.5, 0.33, 0.9, 0.9, 0.0], [265.86, 5.0, 0.23, 1.04, -0.85, 0.0], [310.43, 5.51, 1.03, -0.06, 0.0], [355.26, 6.01, 0.2, 1.18, -1.66, 0.0]], "as_ClH(ClH)(OH₂)_comes_clear": {"angle_from_the_normal_deg": 15, "kinetic_energy_of_its_rotation_and_vibration_eV": 0.18, "kinetic_energy_of_the_slab_eV": 0.13, "largest_move_of_an_atom_of_the_slab_Å": 1.51}}, "least_energy_of_a_particle_that_could_give_the_kick": {"about": "By the kinematics of one elastic head-on collision, from the r²SCAN threshold. They hold only for one direct hit from behind the atom, as by an electron that has crossed a thin foil, and aren't thresholds for a plasma's ions.", "an_ion_eV": {"He": 4.39, "Ne": 1.73, "Ar": 1.61, "Kr": 1.92, "Xe": 2.39}, "an_electron_keV": 25.3}, "tests_of_the_method": {"The frozen removal energy in r²SCAN on a shifted 2×2 mesh": {"eV": 5.7, "difference_eV": 0.03, "difference_%": 0.5}}, "structure": {"about": "In Å, with atoms counted from 0.", "cell": [[12.048, 0.0, 0.0], [-0.184, 12.041, 0.0], [0.0, 0.0, 25.8]], "symbols": ["O", "Si", "Si", "Si", "O", "Si", "O", "O", "O", "O", "O", "O", "O", "O", "O", "O", "Si", "Si", "Si", "Si", "Si", "O", "O", "O", "O", "O", "H", "H", "O", "O", "H", "H", "H", "H", "Si", "Si", "O", "O", "O", "O", "O", "Si", "O", "O", "Si", "O", "O", "O", "Si", "O", "O", "Si", "Si", "Si", "O", "Si", "O", "O", "O", "Si", "O", "O", "O", "Si", "O", "O", "O", "O", "O", "Si", "O", "Si", "Si", "O", "Si", "Si", "O", "Si", "O", "O", "O", "O", "O", "Cl", "Cl", "H", "Cl", "H", "H", "H", "Cl", "H", "Si", "Si", "O", "O", "O", "O", "Si", "O", "O", "O", "H", "H", "H", "Cl", "H", "Cl", "Cl", "Cl", "H"], "positions": [[8.161, 3.645, 3.092], [6.606, 3.958, 3.436], [6.571, 8.685, 3.449], [0.771, 0.764, 3.654], [7.192, 10.182, 3.744], [9.444, 3.98, 4.027], [5.076, 8.57, 4.086], [7.549, 7.546, 4.092], [5.941, 2.668, 4.148], [2.237, 0.405, 4.21], [6.488, 5.182, 4.481], [9.145, 0.083, 4.704], [11.695, 0.874, 4.784], [9.067, 5.368, 4.81], [3.884, 10.753, 4.875], [9.703, 2.679, 4.951], [7.654, 6.183, 4.968], [7.948, 10.878, 5.0], [10.2, 1.178, 5.301], [4.285, 9.267, 5.312], [3.326, 0.06, 5.346], [8.806, 9.659, 5.647], [2.968, 8.441, 5.835], [6.863, 11.426, 6.101], [5.329, 9.28, 6.562], [2.308, 11.819, 6.685], [5.891, 4.253, 2.189], [6.495, 8.504, 2.0], [0.771, 2.226, 2.933], [0.269, 11.59, 2.618], [10.634, 4.226, 3.212], [2.94, 4.14, 3.884], [1.397, 2.37, 2.221], [11.44, 11.547, 2.236], [2.917, 4.267, 5.346], [5.309, 2.525, 5.63], [4.441, 1.173, 5.636], [2.803, 5.835, 5.694], [4.316, 3.747, 5.97], [1.718, 3.398, 6.037], [7.342, 6.464, 6.521], [2.841, 7.077, 6.702], [6.497, 2.575, 6.707], [10.276, 1.113, 6.923], [9.136, 9.534, 7.271], [4.164, 7.11, 7.662], [10.599, 10.074, 7.696], [11.609, 3.277, 7.553], [1.181, 3.194, 7.56], [9.021, 8.004, 7.755], [8.887, 3.221, 7.749], [7.719, 7.064, 7.967], [10.292, 2.41, 7.92], [7.455, 2.483, 7.992], [1.54, 6.963, 7.666], [2.055, 0.203, 8.172], [1.701, 1.788, 8.19], [0.606, 11.371, 8.616], [1.758, 4.428, 8.441], [11.354, 10.539, 9.051], [5.553, 11.539, 8.354], [4.249, 9.405, 8.984], [8.003, 5.908, 9.033], [1.346, 5.926, 8.91], [6.692, 3.022, 9.291], [-0.328, 9.236, 9.944], [10.395, 1.987, 9.465], [10.453, 11.474, 10.008], [11.878, 5.947, 9.446], [8.106, 1.551, 12.576], [9.739, 5.291, 10.865], [10.444, 0.893, 10.643], [8.227, 5.816, 10.645], [1.587, 8.579, 11.62], [6.388, 3.389, 10.829], [-0.045, 8.683, 11.436], [11.694, 1.296, 11.618], [11.267, 5.762, 10.951], [-0.677, 7.223, 11.656], [2.258, 6.405, 10.183], [8.034, 7.233, 11.381], [7.192, 4.717, 11.225], [0.016, 4.607, 11.771], [2.325, 0.424, 12.816], [14.584, 5.571, 13.623], [3.51, 6.103, 12.896], [-0.706, 9.93, 12.87], [3.225, 6.322, 10.244], [0.848, 4.848, 12.215], [13.183, 0.606, 12.307], [4.393, 3.62, 11.01], [11.816, 2.249, 11.773], [7.02, 11.57, 7.704], [5.066, 8.435, 7.955], [7.829, 0.923, 8.205], [8.038, 10.392, 8.124], [6.483, 7.963, 8.529], [3.086, 11.858, 9.184], [4.423, 10.979, 9.34], [3.388, 9.282, 13.149], [6.835, 2.201, 11.83], [8.878, 12.919, 11.475], [4.075, 8.594, 12.74], [3.663, 10.182, 12.882], [7.12, 7.475, 11.615], [4.858, 7.246, 11.82], [2.526, 9.058, 12.597], [5.116, 11.18, 11.239], [7.459, 0.148, 13.874], [9.13, 2.966, 13.602], [1.984, 7.822, 11.113]], "held_atoms": [0, 1, 2, 3, 4, 5, 6, 7, 8, 9, 10, 11, 12, 13, 14, 15, 16, 17, 18, 19, 20, 21, 22, 23, 24, 25, 26, 27, 28, 29, 30, 31, 32, 33], "kicked_atoms": [105], "direction_of_the_kick": [0, 0, 1], "moves_of_over_0.2_Å_by_the_end_of_the_trial_at_1.632_eV": {"O 65": [0.25, 0.0, 0.03], "O 68": [0.18, 0.04, 0.11], "O 73": [0.23, -0.17, 0.06], "Si 75": [0.29, -0.04, 0.02], "O 79": [0.29, -0.13, -0.03], "O 80": [0.12, 0.1, -0.15], "Cl 83": [0.06, 0.4, 0.3], "Cl 84": [0.39, 0.18, 1.58], "H 85": [-0.25, 0.04, 3.5], "Cl 86": [0.37, 0.02, 0.03], "H 87": [0.1, -0.6, 0.04], "H 89": [0.11, 0.04, 0.22], "Cl 90": [0.09, 0.24, 0.09], "O 99": [0.17, 0.06, 2.23], "H 102": [-0.23, -0.33, 4.1], "H 103": [-0.17, 0.12, 2.56], "H 104": [1.43, 0.14, 0.45], "Cl 105": [-0.61, 0.2, 6.07], "H 106": [0.46, -0.18, 2.16], "Cl 107": [-0.24, -0.34, 0.07], "Cl 108": [-0.18, 0.02, -0.12], "H 110": [0.28, -0.09, 0.02]}}, "notes_on_the_results": {"doubts": ["The Cl is an ion on the surface, by its Bader charge, and what leaves is taken to be neutral. Unless a proton moves, much of the threshold is the cost of moving an electron."]}, "run_times": ["r²SCAN relaxation in VASP (111 atoms): 883 s on 32 vCPUs (Intel Xeon).", "single point in VASP (r²SCAN), 14 runs (104 to 111 atoms): 39 to 417 s each on 32 vCPUs (AMD EPYC, Intel Xeon).", "single points of a free atom or molecule in VASP, in several spin states (r²SCAN), 10 runs (1 to 7 atoms): 31 to 294 s each on 16 vCPUs (AMD EPYC, Intel Xeon).", "a leg of a r²SCAN trajectory in VASP, 18 runs (111 atoms): 1,013 to 4,643 s each on 32 vCPUs (AMD EPYC, Intel Xeon).", "single points in VASP (r²SCAN, r²SCAN+rVV10, PBEsol, RPBE), 2 runs (110 to 111 atoms): 160 to 327 s each on 32 vCPUs (AMD EPYC).", "single points of a free atom or molecule in VASP, in several spin states (r²SCAN, r²SCAN+rVV10, PBEsol, RPBE) (1 atoms): 41 s on 16 vCPUs (AMD EPYC).", "r²SCAN single point in VASP, with Bader's charges by critic2 (111 atoms): 84 s on 32 vCPUs (Intel Xeon).", "single points in VASP (r²SCAN, HSE06), 2 runs (110 to 111 atoms): 431 to 1,181 s each on 32 vCPUs (AMD EPYC).", "single points of a free atom or molecule in VASP, in several spin states (r²SCAN, HSE06) (1 atoms): 42 s on 16 vCPUs (Intel Xeon)."]}